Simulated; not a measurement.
{"material": "amorphous Hf₄₅Sr₂₂Ta₂₂Ti₁₁ oxide", "family": "amorphous high-κ oxides", "design": {"base": "Hf", "second": "Ti", "second_percent": 11, "third": "Ta", "third_percent": 22, "fourth": "Sr", "fourth_percent": 22, "nitrogen": 0}, "nominal_atomic_percent": {"Hf": 15.57, "O": 65.4, "Sr": 7.61, "Ta": 7.61, "Ti": 3.81}, "method": "The learned potential PET-MAD-S 1.6 cooled 6 melts of about 103 atoms (starting temperature 4200 to 4500 K) at 93 to 99 K/ps, with its pressure corrected to DFT's, to 45% of their starting temperature, and then to 300 K in a few ps. r²SCAN+rVV10 then relaxed each glass's atoms and volume at 0 K. Springs kept the hot anions from pairing. So fast a quench leaves more disorder than a real glass has, and the composition may really crystallise or unmix. VASP then calculated the cells in r²SCAN+rVV10 at one k-point, without spin. A cell counts as relaxed if no force is over 0.15 eV/Å. A learned potential proposes how the ions follow a strain or a field, and directions in which it slides are pinned. That can leave one cell's modulus a fifth too high. The moduli are Voigt's averages, an upper bound. Neighbours are counted within 1.32 times the cation's usual distance to its three nearest anions, and their means are over the cations. The mean bond length averages each kind of bond's median. The formation energy is from the elements' crystals and molecules, whose runs had their own cutoff and k-meshes, with no correction. The electrons' responses are plain r²SCAN's. The spectrum is of independent electrons on a finer mesh, with the empty bands raised by HSE06's shift. Tauc's line is fitted where α is 30,000 to 200,000 per cm, and no gap is given where it ends well below the cells' lowest transitions. The index is at 633 nm, from ε∞ in a finite field, with that spectrum's dispersion.", "check_against_measurements": {"summary": "Against measurements on dense films and bulk glasses of oxides and oxynitrides, this method's mean error, and its root-mean-square error in a change, were: density 1% low and 5% (45 cases); Young's modulus 18% low and 21% (29 cases); index 1% high and 3% (34 cases); dielectric constant κ 3% low and 37% (76 cases); Tauc gap 13% low and 23% (31 cases, and 1 with no value). Over amorphous materials of all sorts, they were 1% high and 2% for 50 bond lengths, and 1% high and 13% for 53 coordination numbers. No formation energy or thermal conductivity was compared.", "properties": {"density": {"bar": "met", "least_change_taken_as_resolved": "12%"}, "Young's modulus": {"bar": "missed, with an error in a change of 21% (23% among films), against a bar of 11% and 64% for predicting no change", "least_change_taken_as_resolved": "26%"}, "refractive index": {"bar": "missed, with an error in a change of 4.1% among films, against a bar of 3.5% and 19% for predicting no change", "least_change_taken_as_resolved": "7%"}, "dielectric constant κ": {"bar": "missed, with an error in a change of 37% (45% among films), against a bar of 15% and 90% for predicting no change", "least_change_taken_as_resolved": "57%"}, "Tauc gap": {"bar": "missed, with an error in a change of 23%, against a bar of 9% and 39% for predicting no change", "least_change_taken_as_resolved": "26%"}, "mean bond length": {"bar": "missed, with an error in a change of 2.7% among films, against a bar of 2% and 22% for predicting no change", "least_change_taken_as_resolved": "4%"}, "mean coordination number": {"bar": "missed, with an error in a change of 13% (15% among films), against a bar of 10% and 69% for predicting no change", "least_change_taken_as_resolved": "17%"}}}, "density_g_per_cm3": {"mean": 7.38, "standard_error": 0.067, "cells": 6}, "youngs_modulus_gpa": {"mean": 100.946, "standard_error": 4.039, "cells": 6}, "refractive_index": {"mean": 2.029, "standard_error": 0.015, "cells": 4}, "static_dielectric_constant": {"mean": 17.788, "standard_error": 0.9, "cells": 4}, "tauc_gap_ev": {"mean": 4.754, "standard_error": 0.101, "cells": 4}, "mean_coordination": {"mean": 6.276, "standard_error": 0.056, "cells": 6}, "mean_bond_length_angstrom": {"mean": 2.186, "standard_error": 0.004, "cells": 6}, "formation_energy_ev_per_atom": {"mean": -3.47, "standard_error": 0.005, "cells": 6}, "reuss_lower_bound_on_youngs_modulus_gpa": 88.589, "neighbours": {"Hf": {"O": {"number": 6.281, "median_distance_angstrom": 2.109}}, "O": {"Hf": {"number": 1.489, "median_distance_angstrom": 2.109}, "Sr": {"number": 0.844, "median_distance_angstrom": 2.591}, "Ta": {"number": 0.684, "median_distance_angstrom": 1.974}, "Ti": {"number": 0.299, "median_distance_angstrom": 1.908}}, "Sr": {"O": {"number": 7.277, "median_distance_angstrom": 2.591}}, "Ta": {"O": {"number": 5.771, "median_distance_angstrom": 1.974}}, "Ti": {"O": {"number": 5.261, "median_distance_angstrom": 1.908}}}, "spectrum": {"note": "Near and below the gap it includes the defect states that so fast a quench leaves.", "photon_energy_ev": [3.8, 4.3, 4.8, 5.3, 5.8, 6.3, 6.8, 7.3, 7.8], "epsilon_2": [0.0, 0.0, 0.07, 0.415, 1.355, 2.194, 3.14, 4.022, 4.662]}, "notes_on_the_results": {"remarks": ["HSE06's highest filled and lowest empty levels at Γ, which may be a defect's, lie 4.65, 4.60, 4.50, 4.56 eV apart in the cells. It puts the six levels on each side of the gap 1.17 eV further apart, on average, than r²SCAN does.", "Tauc's line is fitted to the cells' mean r²SCAN spectrum of independent electrons, raised by that much, where α is 30,000 to 200,000 cm⁻¹. α first reaches 10,000 cm⁻¹ at 4.85 eV and 100,000 cm⁻¹ at 5.55 eV.", "The cells' own indices are 1.985, 2.043, 2.053, 2.032, and those cells' mean density is 7.390 g/cm³."]}, "run_times": ["melt and quench on the learned potential PET-MAD-S 1.6 (with VASP's single points, to correct its pressure), 6 runs (101 to 104 atoms): 8,301 to 12,573 s each on 4 vCPUs (AMD EPYC).", "r²SCAN+rVV10 relaxation in VASP, 6 runs (101 to 104 atoms): 676 to 2,607 s each on 16 vCPUs (AMD EPYC).", "r²SCAN response to a field in VASP, 4 runs (102 to 104 atoms): 1,795 to 2,273 s each on 16 vCPUs (AMD EPYC, Intel Xeon).", "r²SCAN+rVV10 force constants in VASP, 4 runs (102 to 104 atoms): 958 to 1,618 s each on 16 vCPUs (AMD EPYC).", "r²SCAN+rVV10 elastic constants in VASP, 6 runs (101 to 104 atoms): 1,257 to 3,030 s each on 16 vCPUs (AMD EPYC, Intel Xeon).", "HSE06 levels in VASP, 4 runs (102 to 104 atoms): 266 to 382 s each on 16 vCPUs (AMD EPYC).", "r²SCAN optical spectrum in VASP, 4 runs (102 to 104 atoms): 720 to 1,767 s each on 16 vCPUs (AMD EPYC, Intel Xeon)."]}